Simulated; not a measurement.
{"material": "amorphous W₇₀Al₃₀", "nominal_atomic_percent": {"Al": 30.0, "W": 70.0}, "how_its_cells_were_made": "The learned potential PET-MAD-S 1.6 cooled 6 melts of about 100 atoms (starting temperature 3200 to 3400 K) at 35 to 320 K/ps, with its pressure corrected to DFT's, to 45% of their starting temperature, and then to 300 K in a few ps. VASP, in r²SCAN at one k-point, without spin, then relaxed each glass's atoms and volume at 0 K. So fast a quench leaves more disorder than a real glass has, and the composition may really crystallise or unmix.", "cell": "Number 4 of 4. One cell's values scatter about the glass's.", "atoms_in_the_cell": {"Al": 30, "W": 70}, "structure": {"method": "A learned potential's quench, relaxed in r²SCAN by VASP.", "cubic_cell_side_angstrom": 11.694, "positions_angstrom": {"Al": [[10.23, 10.95, 8.36], [6.34, 0.91, 11.66], [0.63, 10.3, 6.44], [1.43, 10.67, 3.91], [1.76, 7.63, 9.91], [9.31, 3.95, 6.07], [6.27, 1.07, 3.14], [1.06, 11.61, 1.39], [7.07, 2.72, 9.02], [8.88, 2.11, 10.85], [8.02, 11.27, 4.19], [8.52, 0.31, 1.71], [7.99, 7.34, 2.55], [4.92, 6.78, 8.03], [3.64, 3.52, 11.51], [2.17, 0.88, 5.57], [4.39, 10.0, 1.2], [6.67, 6.09, 4.88], [9.53, 6.71, 10.19], [9.27, 7.06, 4.97], [2.64, 3.74, 2.4], [2.05, 0.99, 10.03], [7.09, 4.76, 7.31], [2.98, 8.43, 7.62], [2.35, 5.58, 7.78], [6.16, 4.42, 11.25], [4.27, 8.47, 10.12], [10.63, 6.8, 2.56], [5.46, 7.66, 2.86], [9.07, 4.73, 3.27]], "W": [[7.8, 10.48, 6.73], [5.1, 2.95, 1.89], [11.67, 4.06, 7.43], [7.16, 9.79, 1.8], [1.81, 4.05, 4.94], [2.82, 7.77, 0.67], [4.16, 5.46, 3.84], [11.35, 2.23, 5.51], [4.13, 11.06, 10.36], [2.05, 3.74, 9.54], [11.38, 5.56, 5.11], [6.93, 6.73, 9.75], [9.99, 8.87, 6.74], [11.27, 0.15, 10.6], [1.46, 5.15, 0.26], [1.7, 9.88, 11.34], [6.64, 0.1, 8.81], [9.6, 9.26, 3.31], [4.49, 4.9, 6.22], [10.09, 11.65, 5.85], [10.61, 1.67, 1.14], [1.55, 6.23, 2.85], [2.24, 6.82, 5.47], [0.54, 1.13, 7.83], [8.29, 9.04, 9.0], [7.27, 8.77, 4.75], [7.89, 1.6, 6.15], [4.77, 4.24, 8.77], [1.24, 1.73, 3.24], [7.8, 2.97, 1.53], [9.27, 4.3, 9.26], [10.98, 8.83, 9.71], [2.74, 2.77, 7.27], [5.29, 10.15, 3.76], [5.42, 2.33, 6.96], [3.01, 8.51, 3.34], [4.1, 2.62, 4.6], [6.54, 5.16, 2.36], [5.53, 0.11, 5.75], [10.4, 4.32, 0.21], [0.07, 5.67, 9.5], [1.43, 10.25, 8.85], [3.49, 1.03, 0.72], [10.5, 10.18, 0.84], [0.12, 8.35, 4.61], [3.59, 0.37, 3.27], [8.32, 5.73, 0.49], [6.39, 9.72, 10.81], [5.48, 9.56, 7.89], [4.09, 5.62, 1.31], [10.78, 11.65, 3.33], [1.23, 2.48, 0.51], [9.55, 1.87, 8.17], [3.68, 0.11, 7.75], [3.91, 5.98, 10.49], [0.5, 7.59, 7.49], [9.61, 6.36, 7.64], [8.71, 11.06, 10.76], [6.74, 3.5, 4.47], [9.2, 2.06, 3.74], [11.6, 7.32, 0.13], [7.27, 7.55, 7.06], [0.7, 8.97, 2.11], [4.75, 7.84, 5.48], [11.44, 2.74, 10.02], [6.02, 7.34, 0.34], [11.67, 4.08, 2.67], [3.25, 10.07, 5.66], [4.6, 1.8, 9.65], [8.7, 8.39, 0.21]]}}, "density": {"method": "The volume that VASP's r²SCAN gave after the learned potential's quench.", "known_error": "Against 31 measured amorphous metals it was 3% high on average, and its root-mean-square error in a change was 9%.", "g_per_cm3": 14.2}, "resistivity": {"method": "Calculated by the Kubo–Greenwood formula, in r²SCAN without spin, by our plane-wave PAW DFT code, at 500 eV on a shifted 3×3×3 mesh. The formula's delta function is broadened to a half-width of 0.1 eV at 1/e of its height. The conductivity is averaged over the axes. The structure is VASP's relaxed one, with no thermal motion, so the temperature enters only by the Fermi function. Spin–orbit coupling, localisation beyond the cell, and a real sample's impurities, voids and surfaces are left out.", "known_error": "It narrowly missed our bar on 93 measured amorphous metals with under 40% of Mn, Fe and Co. It was about 10% low on average, and the root-mean-square error of the logarithm was 26% (32% among films), against 53% for one constant. By a split made afterwards, the 71 that are based on transition metals give 21% against 28%, with 83% of clearly different pairs in the right order, where our bar is 85%. All ten that measure over 300 µΩ cm came out at 0.4 to 0.7 of that. Only one of the 93 held nitrogen, and none was a boride or phosphide of an early transition metal.", "cautions": ["Some of these results are doubtful; see the notes after them."], "at_300_k_microohm_cm": 182.0, "at_other_broadenings_microohm_cm": {"0.05 eV": 184.0, "0.2 eV": 179.0, "0.4 eV": 164.0}, "notes_on_the_results": {"cautions": ["In this cell, the program found no broadening at which the conductivity is level at 300 K.", "Among the checked alloys that were calculated at 100 to 200 µΩ cm, one constant did as well as this method (22%), so a small difference from another such alloy may not be real."]}}, "density_of_states": {"method": "Our sums over the same levels, in r²SCAN without spin, by our plane-wave PAW DFT code, each broadened by exp(−x²/s²) with s = 0.15 eV, and counting both spins.", "known_error": "It wasn't checked against measurements. A measured Sommerfeld coefficient is larger than the bare one, by the electrons' coupling to vibrations and spins.", "at_the_fermi_level_per_ev_and_atom": 0.54}, "run_times": ["r²SCAN ground state and Kubo–Greenwood sums in our DFT code (100 atoms): 181 s on 16 vCPUs (AMD EPYC)."]}